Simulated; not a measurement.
{"formula": "BaInSe2", "space_group": "P2_1/c", "property": "plasma frequency and Fermi velocity", "method": {"name": "r²SCAN+rVV10", "program": "The DFT code and BoltzTraP2 26.3.1", "known_error": "In our tests on 28 metals, its plasma frequencies missed the measured ones by 13% in the median and were mostly too high, most of all in the magnets Fe and FeSn, at 1.7 and 2.6 times the measured."}, "notes": ["The sums over the Fermi surface are at 300 K, without spin–orbit coupling. The plasma frequency is Drude's, unscreened. All electrons are taken to have one mean free path λ, which isn't calculated. Correlations that make electrons heavier are left out."], "caution": "Some of these results are doubtful; see the notes after them.", "values": {"plasma_frequency_eV": 1.81, "rms_fermi_velocity_1e5_m_per_s": 5.48, "resistivity_times_mean_free_path_1e-16_ohm_m2": 88.4, "lowest_plasma_frequency_eV": 0.38, "highest_plasma_frequency_eV": 3.02, "resistivity_times_mean_free_path_along_best_axis_1e-16_ohm_m2": 32.8, "resistivity_times_mean_free_path_along_worst_axis_1e-16_ohm_m2": null}, "structure": {"cell": {"a": 7.921, "b": 9.167, "c": 7.891, "beta": 110.49}, "sites": [["Ba", "4e", 0.2391, 0.1242, 0.5011], ["In", "4e", 0.2966, 0.6712, 0.606], ["Se", "4e", 0.0644, 0.6865, 0.8086], ["Se", "4e", 0.4692, 0.104, 0.2301]], "relaxed_in": "r²SCAN+rVV10", "starting_structure": "a calculated one from the Alexandria database"}, "ground_state": {"method": "r²SCAN+rVV10", "program": "dft", "energy_above_hull_meV_per_atom": 149, "magnetic_order": "none"}, "notes_on_the_results": {"notes": ["The plasma frequency is 3.02 eV along b, 0.74 at 8° from [101] and 0.38 at 8° from [10−1], with a root mean square of 1.81. On their own k-mesh, these sums have 0.14 states per eV and atom at the Fermi level.", "The resistivity times λ is 32.8 × 10⁻¹⁶ Ω m² along b, 360 at 8° from [101] and 1500 at 7° from [10−1], with a harmonic mean of 88.4. A product of over 999 isn't given as a value, since it is only rough, and the k-mesh's noise can make it far too low.", "A check of the slopes at some points suggests that the interpolation makes the plasma frequency about 3% too high.", "Its free electrons move almost only along one direction. Such a metal often opens a gap by a Peierls distortion, which needs a larger cell or less symmetry than the relaxation allows."]}, "run_times": {"this_property": ["r²SCAN+rVV10 single point with band energies, 25 runs (16 atoms, 90 k-points): from 25 s (bands at 306 k-points) to 5.5 min (bands at 1,504 k-points) on 16 vCPUs, summing to 69 min.", "BoltzTraP2, band interpolation and Boltzmann transport, 5 runs (16 atoms, 4 bands): from 2 s (50 irreducible k-points) to 28 s (2,167 irreducible k-points) on 4 vCPUs (AMD EPYC), summing to 38 s.", "BoltzTraP2, band interpolation and Boltzmann transport, 2 runs (16 atoms, 4 bands): 1.8 min (6,016 irreducible k-points) and 11 min (12,863 irreducible k-points) on 32 vCPUs (AMD EPYC).", "Together these used 25 vCPU-hours."]}}